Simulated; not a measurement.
{"reaction": "[TaO(C₂HO₄)(C₂O₄)(H₂O)₂] ⇌ [Ta(C₂O₄)₂(OH)₂(H₂O)]⁻ + H⁺", "what": "Loss of a proton from Ta(V) with 2 × oxalate, at a net charge of 0", "ligand": {"name": "oxalate", "as_a_neutral_molecule": "C₂H₂O₄", "SMILES_without_its_movable_protons,_and_with_its_donors_numbered": "[O-:1]C(=[O:2])C([O-:3])=[O:4]"}, "about": "An equilibrium in water at 25 °C and infinite dilution, of the sort that decides what wet etches, cleans and polishes dissolve and keep in solution. A complex here has one central atom, and is given in its lowest form found, with whatever number of bound waters that has. Ions and ligands are crossed to fill series, so many of these species would really precipitate, polymerise or react further, or form too slowly to be seen, and none of that is considered.", "series": ["Loss of a proton from M(V) with 2 × oxalate, at a net charge of 0", "Loss of a proton from Ta(V) with 2 × L, at a net charge of 0", "Loss of a proton from Ta(V) with n × oxalate, at a net charge of 0", "Loss of a proton from Ta(V) with 2 × oxalate, at a net charge of q"], "method": {"solvent": "There are two models of the water, both inside a continuum. The fuller one gives each solute 12 explicit outer waters, beyond any that are bound to its centre. The other has no outer waters. The continuum has no hydrogen bonds, and hydrates small or highly charged ions too weakly, so without outer waters a reaction that neutralises charge is often too favourable by many powers of ten.", "structures": "The learned potential OrbMol-v2, with a cheap continuum and corrections from DFT, searched the number of bound waters, the donors, the protons' places, the shape and the conformation. The lowest forms were then relaxed in B3LYP-D4 by PySCF, in C-PCM water with SMD's radii, with def2-SVP on H to F, def2-TZVP on heavier atoms (less the main groups' f functions), and diffuse functions on N, chalcogens and halogens. They were ranked by their free energy in ωB97M-V, the main method, less 8 kJ/mol for each bound water, which is our estimate of its gain from outer waters. The lowest was given outer waters, as were any close second and any likely form with one or two more bound waters, which may last only among outer ones. The lowest of those was then taken, by that method and the potential's vibrations, or by DFT's own where those were in doubt. It's used in every method. The model with no outer waters uses the form from which that cluster was begun, which needn't be its own lowest. Except under its clusters, a species is described below as it is with no outer waters.", "outer_waters": "The learned potential searched about 250 arrangements of the outer waters on that form, and B3LYP-D4 relaxed the whole of the likeliest cluster in which the solute keeps its protons and ligands. Its vibrations are from one-sided differences of DFT's forces, less the potential's estimate of their anharmonic error. A solute X has the chemical potential of X(H₂O)₁₂, less that of (H₂O)₁₂ at a twelfth of the liquid's concentration. One minimum so stands for the liquid's many arrangements. Bound waters may come off as it relaxes, which leaves more than 12 outer ones, and those further ones are subtracted at water's own chemical potential. The solute's conformation isn't searched again among the waters, so it may keep an inner hydrogen bond that they would really open. A free ligand, or an ion with only water's ligands, usually has the mean of two or three independent searches. Any CCSD(T) value with outer waters is ωB97M-V's, plus what CCSD(T) changes in the reaction without them, in which each proton is for this counted as H₃O⁺ less H₂O. There is none if a species has another form among the waters.", "free_energies": "All methods share the terms for nuclear motion: a rigid rotor with B3LYP-D4's unscaled harmonic vibrations, from differences of its forces, with Grimme's free-rotor entropy for modes under about 100 cm⁻¹. Small imaginary wavenumbers, which waters' nearly free turns often give, count as real. The terms include the spin's multiplicity and the symmetry number, which for a complex and its clusters is that of its donors on the nearest ideal polyhedron, halved if it's chiral and its ligand isn't. A linear complex has the whole molecule's, if that is larger. Other forms, conformers and orbital degeneracy aren't counted. Solutes are at 1 mol/L, and water is the pure liquid.", "stand_ins": "So it searched again, with a closed-shell element standing in for the centre, for the outer waters of [TaO(C₂HO₄)(C₂O₄)(H₂O)₂], and for the forms and outer waters of [Ta(C₂O₄)₂(OH)₂(H₂O)]⁻. DFT relaxed both results with the real element, and the second was taken if it was clearly lower or a new form.", "energies": "Final energies are single points by PySCF, in the def2-TZVPD basis with density fitting, in SMD's continuum of water at 25 °C, with SMD18's radii for Br and I and at least 2 Å for each metal. Elements past Kr have def2's scalar-relativistic core potentials, and there is no other relativity, no spin–orbit coupling and no counterpoise correction. The second continuum is C-PCM, with 1.2 times the van der Waals radii (1.32 Å for H, and at least 2.4 Å for metals) and no surface tensions. The values in a vacuum are on the same structures. There most ions with two or more negative charges don't bind their last electrons, which only the basis holds in. CCSD(T) is a composite estimate of its basis limit in a vacuum, with ωB97M-V's solvation energy added: Hartree–Fock in quadruple zeta, MP2's correlation extrapolated from triple and quadruple zeta (both by PySCF), and Psi4's DLPNO-CCSD(T) less its local MP2 in triple zeta, with its normal cut-offs, but for a tight one on pairs and looser ones on triples. The bases are jun-cc-pV(n+d)Z for H, B to F and Al to Cl, cc-pwCVnZ for the d block, and aug-cc-pwCVnZ less its highest diffuse shell for the heavier p block, with core potentials from Cu on. The d block's outer cores and the heavier p block's d shells are correlated, and other cores are frozen. On 14 small reactions of ours, the local approximation was 0.014 eV (0.6% of their mean size) from canonical CCSD(T) on average, and at most 0.04 eV (3%), and bound every complex a little too weakly. The local approximation can err more for a metal's oxo ions than for other species. On seven such reactions it was within 0.04 eV of canonical CCSD(T) for four, and off by 1.0, 2.2 and 2.3 powers of ten for the rest, the last being for HMnO₄'s pKa with no outer waters, which it puts at −2.0 against the canonical −4.3 (about 50% off).", "water": "With outer waters, a water molecule's chemical potential is the step from (H₂O)₁₂ to (H₂O)₁₃, by the means of about 16 searches of each. Without them, it's that of one molecule in the continuum, at 55.34 mol/L.", "protons": "With outer waters, the proton's chemical potential is calculated, as the step from (H₂O)₁₂ to H⁺(H₂O)₁₂. Without them it isn't calculated: its hydration free energy is −1112.5 kJ/mol, which Tissandier and colleagues derived from measurements (as given by Kelly, Cramer and Truhlar, J. Phys. Chem. B 111, 408).", "properties": "Charges, spins and Wiberg's bond orders are of ωB97M-V's orbitals in SMD, in intrinsic atomic orbitals that are built on the free atoms' Hartree–Fock orbitals. The frontier levels are that calculation's too, where the lowest empty one is often a diffuse state, and the dipole is about the centre of mass.", "tests": "Of 464 species that were searched again with twice the starts, 13 came out over 14 kJ/mol lower with outer waters, which is 2.5 powers of ten in a constant, and 13 as much higher. The largest fall was 25 kJ/mol. Of 925 searches of outer waters on ions that had several, 1 ended over 25 kJ/mol above their middle one, or the lower of two. Such a stray is left out, but wouldn't be noticed in a complex with a ligand, which nearly always has only one. In 189 reactions with no outer waters, ωB97M-V/def2-QZVPPD was 2.9 kJ/mol from the main method on average (4.2% of their free energies' mean size). In 189 reactions with no outer waters, ωB97M-V by Psi4 was 0.9 kJ/mol from the main method on average (1.3% of their free energies' mean size).", "runs": "The runs below include those on rival forms, whose warnings needn't apply to the forms that are used."}, "results": [{"model": "with 12 outer waters", "equation": "[TaO(C₂HO₄)(C₂O₄)(H₂O)₂] ⇌ [Ta(C₂O₄)₂(OH)₂(H₂O)]⁻ + H⁺", "known_error": "Against 183 pKa values of complexes and oxoacids that were measured, or follow from measured constants, ωB97M-V's values with 12 outer waters were 1.6 powers of ten off on average (26% of their mean size), with a mean error of −0.3. The other methods' average misses were: PBE0-D3(BJ) 2.2, r²SCAN-D4 2.6, CCSD(T) 2.1 (on 81). Between like-charged cases that differ only in the ion or the ligand, the 1548 changes were off by 55% of their measured mean size, and 90% of the 1221 of a power of ten or more had the right sign. Within one oxidation state, the 563 changes were off by 80% of their measured mean size, and 85% of the 362 of a power of ten or more had the right sign. The check of ωB97M-V, whose marks were 2 powers of ten, 50% and 85%, was missed. For the 50 with this case's charges, the mean error was −1.0, with a standard deviation of 2.2. Too few have this ion or this ligand to give an error for those.", "scatter": "Independent searches of one solute's outer waters scatter by about 6 kJ/mol, which here is a standard deviation of about 1.4 in the value.", "pKa": {"ωB97M-V": -0.8, "PBE0-D3(BJ)": -1.8, "r²SCAN-D4": -2.1}}, {"model": "with no outer waters", "equation": "[TaO(C₂HO₄)(C₂O₄)(H₂O)₂] ⇌ [Ta(C₂O₄)₂(OH)₂(H₂O)]⁻ + H⁺", "known_error": "Against 184 pKa values of complexes and oxoacids that were measured, or follow from measured constants, ωB97M-V's values with no outer waters were 3.7 powers of ten off on average (61% of their mean size), with a mean error of −1.6. The other methods' average misses were: PBE0-D3(BJ) 3.7, r²SCAN-D4 3.6, LC-ωPBE-D3(BJ) 3.8, CCSD(T) 4.3 (on 98). Between like-charged cases that differ only in the ion or the ligand, the 1583 changes were off by 91% of their measured mean size, and 87% of the 1256 of a power of ten or more had the right sign. Within one oxidation state, the 564 changes were off by 118% of their measured mean size, and 85% of the 363 of a power of ten or more had the right sign. The check of ωB97M-V, whose marks were 2 powers of ten, 50% and 85%, was missed. For the 51 with this case's charges, the mean error was −1.4, with a standard deviation of 3.9. Too few have this ion or this ligand to give an error for those.", "pKa": {"ωB97M-V": -9.6, "PBE0-D3(BJ)": -7.2, "r²SCAN-D4": -8.8, "LC-ωPBE-D3(BJ)": -7.3}, "in_another_continuum": {"ωB97M-V in C-PCM": -13.3}}], "free_energy's_parts_kJ_per_mol": {"ωB97M-V energy in a vacuum": 1112.2, "ωB97M-V SMD solvation": -4.6, "the protons' cited hydration": -1112.5, "B3LYP-D4 nuclear motion, with spin and symmetry": -49.8, "total with no outer waters": -54.7, "ωB97M-V change to the model with outer waters": 50.3, "total with 12 outer waters": -4.3}, "species": [{"species": "[TaO(C₂HO₄)(C₂O₄)(H₂O)₂]", "spin": "singlet", "coordination_number": 7, "shape": "pentagonal bipyramidal", "opposite_each_other": ["H₂O and O"], "bonds_to_the_centre": [{"donor": "carboxyl O of C₂O₄", "B3LYP-D4_lengths_Å": [2.077, 2.095], "ωB97M-V_bond_orders": [0.56, 0.54]}, {"donor": "carboxyl O of C₂HO₄", "B3LYP-D4_lengths_Å": [2.117, 2.252], "ωB97M-V_bond_orders": [0.49, 0.35]}, {"donor": "O", "B3LYP-D4_lengths_Å": [1.743], "ωB97M-V_bond_orders": [1.85]}, {"donor": "H₂O", "B3LYP-D4_lengths_Å": [2.19, 2.325], "ωB97M-V_bond_orders": [0.39, 0.24]}], "ωB97M-V_charges_e": {"Ta": 1.93, "C₂HO₄": -0.42, "C₂O₄": -1.23, "H₂O, on average": 0.2, "O": -0.69}, "the_ligands'_movable_protons_are_on": {"carboxyl O": 1}, "most_positive_proton": {"on": "O", "ωB97M-V_charge_e": 0.457, "B3LYP-D4_bond_length_Å": 0.981}, "ωB97M-V_levels_eV": {"highest filled": -10.386, "lowest empty": -0.176}, "ωB97M-V_dipole_D": 25.42, "ωB97M-V_SMD_solvation_energy_kJ_per_mol": -290.9, "CCSD_T1_diagnostic": 0.0193, "B3LYP-D4_zero_point_energy_kJ_per_mol": 309.7, "symmetry_number": 0.5, "searched": {"relaxations by the learned potential": 308, "constitutions ranked by DFT": 32, "forms that DFT began to relax": 9}, "other_forms": [{"form": "[Ta(C₂O₄)₂(OH)(H₂O)₂]", "spin": "singlet", "shape": "pentagonal bipyramidal", "donors": {"carboxyl O of C₂O₄": 4, "H₂O": 2, "OH": 1}, "free_energy_above_it_with_no_outer_waters_kJ_per_mol": {"ωB97M-V": -5.8, "PBE0-D3(BJ)": -7.4, "r²SCAN-D4": -9.7, "LC-ωPBE-D3(BJ)": -7.7}}, {"form": "[Ta(C₂O₄)₂(OH)(H₂O)]", "spin": "singlet", "shape": "octahedral", "donors": {"carboxyl O of C₂O₄": 4, "H₂O": 1, "OH": 1}, "free_energy_above_it_with_no_outer_waters_kJ_per_mol": {"ωB97M-V": 1.6, "PBE0-D3(BJ)": -6.8, "r²SCAN-D4": -3.2, "LC-ωPBE-D3(BJ)": -3.5}}], "B3LYP-D4_harmonic_wavenumbers_cm⁻¹": "35 46 71 80 96 98 130 144 151 170 198 214 216 226 248 253 262 285 290 305 326 343 352 354 410 434 484 537 539 576 589 604 632 683 732 791 846 848 893 912 937 1208 1255 1311 1378 1511 1545 1571 1699 1736 1760 1770 3636 3712 3740 3793 3817", "B3LYP-D4_atoms_Å": "Ta 0.000 0.000 0.000; O 0.271 -0.428 2.195; C 1.285 0.015 2.745; O 1.605 -0.173 3.977; C 2.236 0.857 1.874; O 1.773 0.940 0.673; O 3.259 1.343 2.314; O 0.708 1.125 -1.597; C -0.008 1.343 -2.662; O 0.344 1.977 -3.639; C -1.410 0.689 -2.546; O -1.546 0.067 -1.413; O -2.251 0.772 -3.422; O -1.831 -0.821 0.879; O 0.695 -1.542 -0.422; O -0.923 1.967 0.827; H -1.752 1.936 1.333; H -1.971 -0.791 1.842; H 0.947 -0.725 4.452; H -2.668 -0.590 0.438; H -0.346 2.604 1.281", "forms_compared_with_outer_waters": {"about": "Each is from its own search, and as DFT left it. Their free energies are by ωB97M-V and the learned potential's vibrations, and are unsure by about 10 kJ/mol. ", "forms": [{"form": "[TaO(C₂HO₄)(C₂O₄)(H₂O)₂]", "spin": "singlet", "shape": "pentagonal bipyramidal", "donors": {"carboxyl O of C₂HO₄": 2, "carboxyl O of C₂O₄": 2, "H₂O": 2, "O": 1}, "the_ligands'_movable_protons_are_on": {"carboxyl O": 1}, "free_energy_kJ_per_mol": 0}, {"form": "[Ta(C₂O₄)₂(OH)(H₂O)₂]", "spin": "singlet", "shape": "capped octahedral", "donors": {"carboxyl O of C₂O₄": 4, "H₂O": 2, "OH": 1}, "free_energy_kJ_per_mol": 13}]}, "its_clusters_with_outer_waters": [{"hydrogen_bonds_given_to_the_outer_waters": 5, "hydrogen_bonds_taken_from_them": 6, "ωB97M-V_charge_on_them_e": 0.26, "B3LYP-D4_bonds_to_the_centre_Å": {"carboxyl O of C₂O₄": [2.094, 2.105], "carboxyl O of C₂HO₄": [2.131, 2.173], "O": [1.767], "H₂O": [2.165, 2.268]}, "ωB97M-V_chemical_potential_less_that_with_no_outer_waters_kJ_per_mol": -58.5}], "the_first_cluster's_B3LYP-D4_atoms_Å": "Ta 0.000 0.000 0.000; O -0.037 -0.687 2.061; C 1.000 -0.673 2.756; O 1.056 -1.065 3.960; C 2.247 -0.131 2.038; O 1.947 0.224 0.836; O 3.343 -0.066 2.572; O 1.155 1.057 -1.407; C 0.612 1.689 -2.395; O 1.205 2.318 -3.260; C -0.929 1.565 -2.371; O -1.331 0.834 -1.385; O -1.654 2.108 -3.193; O -2.019 -0.517 0.584; O 0.291 -1.602 -0.687; O -0.351 1.983 1.043; H -1.309 2.104 1.293; H -2.137 -1.269 1.240; H 0.075 -1.341 4.301; H -2.716 -0.636 -0.140; H 0.146 2.113 1.902; O -1.855 -2.587 -2.334; H -2.592 -2.017 -2.036; H -1.096 -2.285 -1.797; O -4.578 3.076 0.036; H -4.503 2.576 -0.811; H -5.520 3.043 0.264; O -0.205 -3.766 1.029; H -0.408 -4.555 0.504; H 0.004 -3.066 0.369; O -2.252 -2.555 2.278; H -1.547 -3.121 1.856; H -3.074 -3.066 2.234; O -1.295 -1.562 4.596; H -1.468 -2.126 5.367; H -1.713 -2.004 3.805; O -3.851 -0.862 -1.252; H -4.683 -1.226 -0.914; H -4.077 0.008 -1.670; O -1.728 1.318 4.383; H -2.247 1.499 3.573; H -1.694 0.345 4.462; O -4.258 1.619 -2.310; H -4.925 1.755 -3.001; H -3.390 1.839 -2.724; O 0.719 2.125 3.470; H -0.133 1.876 3.913; H 0.957 2.995 3.823; O -2.914 1.858 1.822; H -2.843 0.956 1.452; H -3.558 2.324 1.230; O 3.910 -0.167 5.350; H 3.651 -0.181 4.406; H 3.097 -0.400 5.823; O 4.023 2.343 -3.027; H 4.344 2.857 -3.783; H 3.046 2.345 -3.123"}, {"species": "[Ta(C₂O₄)₂(OH)₂(H₂O)]⁻", "spin": "singlet", "coordination_number": 7, "shape": "pentagonal bipyramidal", "opposite_each_other": ["OH and carboxyl O of C₂O₄"], "bonds_to_the_centre": [{"donor": "carboxyl O of C₂O₄", "B3LYP-D4_lengths_Å": [2.062, 2.095, 2.125, 2.155], "ωB97M-V_bond_orders": [0.56, 0.55, 0.51, 0.46]}, {"donor": "OH", "B3LYP-D4_lengths_Å": [1.9, 1.951], "ωB97M-V_bond_orders": [1.02, 0.9]}, {"donor": "H₂O", "B3LYP-D4_lengths_Å": [2.268], "ωB97M-V_bond_orders": [0.34]}], "ωB97M-V_charges_e": {"Ta": 2.01, "C₂O₄, on average": -1.26, "OH, on average": -0.35, "H₂O": 0.21}, "most_positive_proton": {"on": "O", "ωB97M-V_charge_e": 0.443, "B3LYP-D4_bond_length_Å": 0.972}, "ωB97M-V_levels_eV": {"highest filled": -10.234, "lowest empty": 0.046}, "ωB97M-V_dipole_D": 17.55, "ωB97M-V_SMD_solvation_energy_kJ_per_mol": -295.4, "CCSD_T1_diagnostic": 0.0189, "B3LYP-D4_zero_point_energy_kJ_per_mol": 275.1, "symmetry_number": 0.5, "searched": {"relaxations by the learned potential": 616, "constitutions ranked by DFT": 57, "forms that DFT began to relax": 17}, "other_forms": [{"form": "[Ta(C₂O₄)₂(OH)₂]⁻", "spin": "singlet", "shape": "octahedral", "donors": {"carboxyl O of C₂O₄": 4, "OH": 2}, "free_energy_above_it_with_no_outer_waters_kJ_per_mol": {"ωB97M-V": -12.0, "PBE0-D3(BJ)": -18.6, "r²SCAN-D4": -11.2, "LC-ωPBE-D3(BJ)": -17.2}}, {"form": "[Ta(C₂HO₄)(C₂O₄)(OH)₃]⁻", "spin": "singlet", "shape": "octahedral", "donors": {"carboxyl O of C₂HO₄": 1, "carboxyl O of C₂O₄": 2, "OH": 3}, "the_ligands'_movable_protons_are_on": {"carboxyl O": 1}, "free_energy_above_it_with_no_outer_waters_kJ_per_mol": {"ωB97M-V": 16.6, "PBE0-D3(BJ)": 9.9, "r²SCAN-D4": 15.1, "LC-ωPBE-D3(BJ)": 11.9}}], "B3LYP-D4_harmonic_wavenumbers_cm⁻¹": "35 48 65 80 92 123 158 164 174 199 226 231 245 259 278 283 301 322 335 342 347 360 422 436 447 483 487 549 569 588 606 609 670 678 753 787 792 848 851 906 928 1256 1267 1368 1394 1542 1722 1729 1749 1765 3723 3790 3800 3808", "B3LYP-D4_atoms_Å": "Ta 0.000 0.000 0.000; O 1.507 -0.995 1.062; C 2.386 -1.769 0.491; O 3.274 -2.374 1.063; C 2.165 -1.834 -1.039; O 1.159 -1.105 -1.397; O 2.873 -2.502 -1.776; O -0.654 0.606 -1.962; C -0.036 1.565 -2.567; O -0.270 1.982 -3.692; C 1.099 2.184 -1.694; O 1.188 1.599 -0.531; O 1.795 3.103 -2.081; O -1.314 -1.370 -0.082; O -0.233 0.574 1.850; O -1.684 1.514 0.132; H -1.735 -1.792 -0.846; H 0.391 0.196 2.490; H -2.372 1.467 -0.553; H -2.128 1.544 0.996", "forms_compared_with_outer_waters": {"about": "Each is from its own search, and as DFT left it. Their free energies are by ωB97M-V and the learned potential's vibrations, and are unsure by about 10 kJ/mol. ", "forms": [{"form": "[Ta(C₂O₄)₂(OH)₂(H₂O)]⁻", "spin": "singlet", "shape": "capped octahedral", "donors": {"carboxyl O of C₂O₄": 4, "OH": 2, "H₂O": 1}, "free_energy_kJ_per_mol": 0}, {"form": "[Ta(C₂O₄)₂(OH)₂]⁻", "spin": "singlet", "shape": "octahedral", "donors": {"carboxyl O of C₂O₄": 4, "OH": 2}, "free_energy_kJ_per_mol": 14}]}, "its_clusters_with_outer_waters": [{"hydrogen_bonds_given_to_the_outer_waters": 4, "hydrogen_bonds_taken_from_them": 7, "ωB97M-V_charge_on_them_e": 0.0, "B3LYP-D4_bonds_to_the_centre_Å": {"carboxyl O of C₂O₄": [2.096, 2.142, 2.159, 2.164], "OH": [1.863, 1.935], "H₂O": [2.211]}, "ωB97M-V_chemical_potential_less_that_with_no_outer_waters_kJ_per_mol": -15.3}], "the_first_cluster's_B3LYP-D4_atoms_Å": "Ta 0.000 0.000 0.000; O 1.330 -1.080 1.285; C 2.560 -1.296 0.972; O 3.386 -1.890 1.655; C 2.896 -0.697 -0.412; O 1.863 -0.133 -0.952; O 4.009 -0.766 -0.911; O -0.469 0.183 -2.099; C -0.394 1.315 -2.699; O -0.721 1.531 -3.865; C 0.152 2.451 -1.792; O 0.352 2.056 -0.579; O 0.348 3.577 -2.232; O -0.790 -1.679 -0.166; O -0.353 0.772 1.739; O -2.074 0.752 -0.159; H -1.723 -2.055 -0.313; H 0.298 0.667 2.494; H -2.693 0.356 -0.838; H -2.572 0.824 0.693; O -2.966 0.832 2.391; H -3.351 1.616 2.811; H -1.986 0.927 2.453; O 2.514 -1.838 4.334; H 2.830 -1.980 3.414; H 1.888 -2.561 4.490; O 4.145 0.557 -3.419; H 5.053 0.454 -3.739; H 4.130 0.089 -2.557; O -3.212 -1.972 2.358; H -3.261 -0.997 2.440; H -2.272 -2.179 2.570; O 3.344 1.787 2.225; H 4.101 2.218 2.648; H 2.767 2.525 1.909; O 1.515 3.648 1.371; H 1.034 3.096 0.712; H 0.880 3.788 2.091; O -3.207 -2.540 -0.330; H -3.598 -1.804 -0.851; H -3.366 -2.325 0.624; O -2.757 -0.322 -4.389; H -3.346 0.036 -5.071; H -2.011 0.318 -4.332; O -0.525 -2.523 3.003; H 0.134 -2.044 2.462; H -0.373 -2.206 3.906; O 1.363 0.676 3.792; H 2.138 1.074 3.328; H 1.670 -0.228 4.029; O -3.795 -0.310 -1.882; H -3.464 -0.315 -2.820; H -4.648 0.150 -1.900; O 1.541 5.622 -0.665; H 1.620 5.113 0.167; H 1.122 4.970 -1.265"}], "run_times": ["a search by a learned potential (OrbMol-v2, with a cheap continuum), with single points and forces by B3LYP-D4 in C-PCM water in PySCF, 2 runs (26 to 27 atoms): 1,028 to 1,092 s each on 16 vCPUs (AMD EPYC).", "relaxation of the likeliest forms by B3LYP-D4 in C-PCM water, in PySCF, 2 runs (23 to 24 atoms): 953 to 969 s each on 16 vCPUs (AMD EPYC).", "a search by a learned potential (OrbMol-v2, with a cheap continuum), with single points by B3LYP-D4 in C-PCM water in PySCF (3 atoms): 18 s on 8 vCPUs (AMD EPYC).", "relaxation of the likeliest forms by B3LYP-D4 in C-PCM water, in PySCF (3 atoms): 17 s on 4 vCPUs (AMD EPYC).", "vibrations by B3LYP-D4 in C-PCM water, in PySCF (3 atoms): 5 s on 4 vCPUs (AMD EPYC).", "def2-TZVPD single points in PySCF, in four functionals in SMD water, and in ωB97M-V also in C-PCM and a vacuum, 4 runs (3 to 18 atoms): 11 to 1,229 s each on 4 vCPUs (AMD EPYC, Intel Xeon).", "def2-TZVPD single points in PySCF, in four functionals in SMD water, and in ωB97M-V also in C-PCM and a vacuum, 5 runs (20 to 24 atoms): 613 to 1,227 s each on 8 vCPUs (AMD EPYC, Intel Xeon).", "vibrations by B3LYP-D4 in C-PCM water, in PySCF, 6 runs (17 to 21 atoms): 488 to 1,292 s each on 16 vCPUs (AMD EPYC, Intel Xeon).", "a search of outer waters by a learned potential (OrbMol-v2, with a cheap continuum), 4 runs (53 to 57 atoms): 941 to 1,326 s each on 32 vCPUs (AMD EPYC, Intel Xeon).", "relaxation with outer waters by B3LYP-D4 in C-PCM water, in PySCF, 6 runs (56 to 57 atoms): 1,001 to 1,857 s each on 32 vCPUs (AMD EPYC, Intel Xeon).", "a search of outer waters by a learned potential (OrbMol-v2, with a cheap continuum), with a closed-shell stand-in for the centre, 4 runs (53 to 57 atoms): 1,408 to 1,890 s each on 32 vCPUs (AMD EPYC).", "def2-TZVPD single points in PySCF, in three functionals in SMD water, 4 runs (53 to 57 atoms): 956 to 2,149 s each on 32 vCPUs (AMD EPYC, Intel Xeon).", "vibrations with outer waters by B3LYP-D4 in C-PCM water, in PySCF, 6 runs (56 to 57 atoms): 2,257 to 3,953 s each on 32 vCPUs (AMD EPYC, Intel Xeon).", "relaxation of the likeliest forms by B3LYP-D4 in C-PCM water, in PySCF (20 atoms): 933 s on 8 vCPUs (AMD EPYC).", "a search by a learned potential (OrbMol-v2, with a cheap continuum and a closed-shell stand-in for the centre), with single points and forces by B3LYP-D4 in C-PCM water in PySCF (26 atoms): 933 s on 16 vCPUs (AMD EPYC).", "relaxation with outer waters by B3LYP-D4 in C-PCM water, in PySCF, 2 runs (53 atoms): 1,187 to 1,577 s each on 16 vCPUs (AMD EPYC)."]}